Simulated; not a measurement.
{"formula": "Rh2Se3", "space_group": "Pbcn", "property": "electric field gradients and quadrupole couplings", "method": {"name": "r²SCAN", "program": "dft", "known_error": "In our tests on 74 crystals, 83 quadrupole couplings of various elements lay typically 10% from the measured ones, and within 25% four times in five, though small ones can be far off."}, "notes": ["The gradients are for atoms at rest. Vzz is the tensor's principal value of largest size. A site's number counts its element's sites in the structure's order."], "caution": "Some of these results are doubtful; see the notes after them.", "structure": {"cell": {"a": 8.958, "b": 6.328, "c": 6.468}, "sites": [["Rh", "8d", 0.1065, 0.248, 0.0337], ["Se", "4c", 0, 0.5472, 0.25], ["Se", "8d", 0.1515, 0.1096, 0.3949]], "relaxed_in": "r²SCAN", "starting_structure": "a calculated one from the Materials Project"}, "values": {"sites": {"Rh": {"Vzz_1e21_V_per_m2": -1.85, "asymmetry": 0.89, "Vzz_axis": "at 44° to its shortest bond (to Se)"}, "Se1": {"Vzz_1e21_V_per_m2": -11.9, "asymmetry": 0.19}, "Se2": {"Vzz_1e21_V_per_m2": -9.81, "asymmetry": 0.3}}}, "ground_state": {"method": "r²SCAN", "program": "dft", "energy_above_hull_meV_per_atom": 0, "magnetic_order": "none"}, "notes_on_the_results": {"notes": ["By Löwdin's projections, Rh's d orbitals hold 8.17 electrons, and dxy + dx²−y² − (dxz + dyz)/2 − dz² is −0.09, with z along the axis of Vzz. These counts move charge from anions to cations, so they compare only between sites with like neighbours, and to about 0.03 electron. A positive imbalance makes Vzz more positive, but uneven p orbitals, which aren't counted, often outweigh it.", "At Se1 and Se2, a coarser mesh of k-points may change the gradient by up to a quarter, or by 0.04 × 10²¹ V/m² where it is small.", "Where the asymmetry is near 1, Vzz's sign and axis say little.", "The remaining notes are on the crystal's structure and ground state.", "The ground state's bands, in r²SCAN, touch or overlap only slightly, and that functional can close a real gap."]}, "run_times": {"this_property": ["r²SCAN single point with electric field gradients, 2 runs (20 atoms): 21 s (240 k-points) and 24 s (490 k-points) on 16 vCPUs (AMD EPYC).", "r²SCAN single point (20 atoms, 240 k-points): 30 s on 16 vCPUs (AMD EPYC).", "Together these used 20 vCPU-minutes."]}}